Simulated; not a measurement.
{"formula": "ScRhAgIn", "space_group": "F-43m", "property": "Bader charges", "method": {"name": "r²SCAN, with Bader's analysis of the density", "program": "our DFT code", "known_error": "In our tests on over 100 crystals, our DFT code's and VASP's mean charges of an element differed by 0.01 e in the median, and by about 0.3 e at most, in perchlorates, where our DFT code's match a calculation with all the electrons."}, "notes": ["A Bader charge is not an oxidation state: in a salt it's usually smaller, and in an alloy it also counts how the atoms share the space.", "Our own script averages the atoms' charges, and gives any maximum of the density on a bond between two like atoms of a non-metal or metalloid to those atoms.", "Electrons between the atoms, as in an electride, count as an atom's unless the density has a maximum there."], "values": {"mean_charges_e": {"Sc": 1.59, "Rh": -1.25, "Ag": -0.6, "In": 0.26}, "mean_basin_volumes_Å3": {"Sc": 10.7, "Rh": 22.4, "Ag": 19.6, "In": 18.1}}, "structure": {"cell": {"a": 6.57}, "sites": [["Sc", "4a", 0, 0, 0], ["Rh", "4c", 0.25, 0.25, 0.25], ["Ag", "4d", 0.75, 0.75, 0.75], ["In", "4b", 0.5, 0.5, 0.5]], "relaxed_in": "r²SCAN", "starting_structure": "a calculated one from the Alexandria database"}, "ground_state": {"method": "r²SCAN", "program": "our DFT code", "energy_above_hull_meV_per_atom": 86, "magnetic_order": "none"}, "run_times": {"this_property": ["Our DFT code, r²SCAN single point with Bader charges (4 atoms, 14×14×14 k-mesh): 13 s on 4 vCPUs (AMD EPYC)."]}}